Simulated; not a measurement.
{"formula": "CaV1.25Al0.75O4", "space_group": "Pnma", "property": "random alloy", "of": {"alloy": "Ca(V1-xAlx)2O4", "x": 0.375}, "method": {"name": "r²SCAN+U (U = 1 eV on V) on a special quasirandom cell of 56 atoms, at 0 K and without the entropy of mixing; the gap is HSE06's without spin–orbit coupling, from that cell's highest filled level to its lowest empty one", "program": "The DFT code, and icet 4.0 for the arrangement", "known_error": "In our tests on seven magnetic oxides of Ti or V, HSE06's gap was 0.9 to 2.2 eV wider than the measured one."}, "notes": ["The gap is that of one small arrangement, whose outermost levels may lie on a few atoms, so it can differ in a larger cell.", "r²SCAN+U can choose the wrong magnetic order for an end member, or give one to a crystal that really has none.", "In so small a cell the nearest of the shared sites are filled in an ordered way, and not at random.", "The distances are means over each shared site's 6 nearest atoms.", "Al is spread evenly over 2 kinds of site, though real atoms may prefer one.", "The formation energy is relative to fcc Ca, fcc Al, V's fitted energy and O₂'s fitted energy."], "values": {"band_gap_eV": 2.83, "mixing_energy_meV_per_atom": 11.1, "interaction_parameter_eV_per_shared_site": 0.165, "formation_energy_eV_per_atom": -3.013, "net_spin_moment_μB_per_atom": null, "mean_sizes_of_spin_moments_in_atomic_spheres_μB": {"V": 1.5}, "density_g_per_cm3": 4.39, "volume_Å3_per_atom": 10.15, "volume_above_vegards_law_percent": 0.1, "mean_nearest_neighbour_distances_Å": {"V–O": 2.03, "Al–O": 1.95}}, "structure": {"cell": {"a": 9.065, "b": 2.978, "c": 10.529}, "sites": [["Ca", "4c", 0.2446, 0.25, 0.1537], [{"V": 0.625, "Al": 0.375}, "4c", 0.0666, 0.25, 0.3887], [{"V": 0.625, "Al": 0.375}, "4c", 0.0802, 0.25, 0.895], ["O", "4c", 0.0783, 0.25, 0.5724], ["O", "4c", 0.2915, 0.25, 0.8411], ["O", "4c", 0.3845, 0.25, 0.5231], ["O", "4c", 0.4775, 0.25, 0.2817]], "relaxed_in": "r²SCAN+U", "starting_structure": "one between the relaxed CaV2O4 and CaAl2O4, both begun in the structure of CaV2O4, which is a measured one from the Crystallography Open Database"}, "ground_state": {"method": "r²SCAN+U", "program": "dft", "energy_above_hull_meV_per_atom": 23}, "notes_on_the_results": {"notes": ["Among measured and predicted phases the hull is of CaV2O4 (P2_1/c) and CaAl2O4 (P2_1/m), and lies 12 meV per atom below the end members in this structure, from which the mixing energy is taken.", "The cell's spins were started in the antiferromagnetic order that was found for CaV2O4, with its ions' orbitals filled as in the end members. No other start was tried, so a lower state may exist, and a real alloy's spins may be disordered. The mixing energy is taken from each end member's own lowest state, which for CaAl2O4 has no moments.", "The cell's net moment of 0.07 μB per atom doesn't count as a value, since it depends on how this one arrangement shares the atoms between the two directions of spin.", "The structure is the supercell's average, in CaV2O4's symmetry, and the atoms lie up to 0.12 Å from its sites. A learned potential took the relaxation's first steps, and DFT finished it."]}, "run_times": {"this_property": ["The learned potential PET-OMat, first guess at the structure, which DFT may not use (28 atoms): 9 s on 4 vCPUs (Intel Xeon).", "r²SCAN+U single point, 123 runs (spin-polarised): from 12 s (28 atoms, 32 k-points) to 2.2 min (28 atoms, 56 k-points, light settings) on 16 vCPUs (AMD EPYC), summing to 84 min.", "r²SCAN+U single point, 7 runs (28 atoms): from 11 s (56 k-points, light settings) to 5.2 min (128 k-points, spin-polarised) on 4 vCPUs, summing to 11 min.", "r²SCAN+U single point, 4 runs (spin-polarised): from 4 s (28 atoms, 40 k-points) to 5 s (56 atoms, 72 k-points) on one H100 GPU, summing to 19 s.", "r²SCAN+U search for the lowest filling of the orbitals, 4 runs (spin-polarised, light settings): from 99 s (56 atoms, 4 k-points) to 5.2 min (28 atoms, 10 k-points) on 4 vCPUs, summing to 14 min.", "r²SCAN+U relaxation, 15 runs (spin-polarised): from 25 s (28 atoms, 144 k-points, 2 steps) to 2.9 min (56 atoms, 45 k-points, 9 steps) on 16 vCPUs, summing to 23 min.", "r²SCAN+U relaxation, 2 runs (spin-polarised): 2.5 min (56 atoms, 16 k-points, 10 steps) and 3.4 min (28 atoms, 40 k-points, 9 steps) on 4 vCPUs.", "r²SCAN+U single point, 2 runs (28 atoms, 56 k-points, spin-polarised, light settings): 64 to 85 s each on 16 vCPUs (AMD EPYC).", "r²SCAN+U single point with band energies, 3 runs (56 atoms, 72 k-points, spin-polarised): from 70 s (bands at 19 k-points) to 2.2 min (bands at 69 k-points) on 16 vCPUs (AMD EPYC), summing to 5.0 min.", "The learned potential PET-MAD, first guess at the structure, which DFT may not use (56 atoms): 30 s on 4 vCPUs (AMD EPYC).", "r²SCAN single point, 4 runs: from 10 s (28 atoms, 162 k-points) to 17 s (56 atoms, 24 k-points, spin-polarised) on 16 vCPUs (AMD EPYC), summing to 59 s.", "r²SCAN relaxation, 3 runs (56 atoms): from 10 s (12 k-points, 2 steps) to 21 s (24 k-points, 7 steps) on 16 vCPUs (AMD EPYC), summing to 46 s.", "r²SCAN single point with band energies, 2 runs (28 atoms, 162 k-points): 9 s (bands at 4 k-points) and 15 s (bands at 78 k-points) on 16 vCPUs (AMD EPYC).", "The learned potential PET-OMat, relaxations of the shaken end members, with the choice of their supercell (56 atoms): 62 s on 4 vCPUs (AMD EPYC).", "icet and the learned potential PET-OMat, search for a special quasirandom structure, and its relaxation to start DFT from (56 atoms): 33 s on 4 vCPUs (Intel Xeon).", "r²SCAN+U relaxation, unconverged, 2 runs (56 atoms, 18 k-points, spin-polarised, 6 steps): 2.4 to 2.7 min each on 16 vCPUs (AMD EPYC).", "r²SCAN+U relaxation (56 atoms, 18 k-points, spin-polarised, 6 steps): 1.9 min on 16 vCPUs (AMD EPYC).", "r²SCAN+U single point (56 atoms, 64 k-points, spin-polarised): 2.7 min on 16 vCPUs (AMD EPYC).", "r²SCAN+U single point with band energies, 2 runs (56 atoms, 64 k-points, spin-polarised): 4.8 min (bands at 51 k-points) and 5.3 min (bands at 94 k-points) on 16 vCPUs (AMD EPYC).", "HSE06 single point with band energies (56 atoms, 12 k-points, bands at 2 k-points, spin-polarised): 2.9 min on 32 vCPUs (AMD EPYC).", "Together these used 40 vCPU-hours and 19 s of an H100.", "Its runs, timed or not, include those on its pure end members."]}}